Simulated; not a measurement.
{"formula": "Ca4CrN4", "space_group": "P-1", "property": "magnetic ground state among collinear orders", "method": {"name": "r²SCAN", "program": "dft", "known_error": "On insulators without a U in our tests, it told rightly whether a magnet has a net moment or is an antiferromagnet in 124 of 135, missed measured ordered moments by 0.4 μB on average, and gave an order to 9 of 22 that really have none. Its competing phases and elements may have used any of our builds. Put on one zero, their energies agreed within 0.13 meV per atom in nine of ten, but about one magnetic run in fifty ended in another state."}, "notes": ["The moments are spins alone, and a site's is that within a sphere whose radius is about 0.4 of its atom's shortest bond.", "A label such as N3 counts that element's sites, in the structure's order."], "caution": "Some of these results are doubtful; see the notes after them.", "values": {"magnetic_order": "antiferromagnetic", "kind_of_order_is_decided_in_this_method": true, "net_moment_μB_per_formula_unit": 0.0, "site_moments_μB": {"Cr": [1.41, -1.41], "N3": [0.04, -0.04]}, "list_of_orders": [{"order": "the ground state's order (spins opposed in all of the Cr–Cr pairs at 5.02 Å, none at 5.08 Å, all at 5.30 Å and none at 5.53 Å)", "energy_meV_per_magnetic_atom": -15.5}, {"order": "spins opposed in all of the Cr–Cr pairs at 5.02 Å, all at 5.08 Å, all at 5.30 Å and all at 5.53 Å", "energy_meV_per_magnetic_atom": -13.4}, {"order": "spins opposed in all of the Cr–Cr pairs at 5.02 Å, none at 5.08 Å, all at 5.30 Å and all at 5.53 Å", "energy_meV_per_magnetic_atom": -10.1}, {"order": "spins opposed in all of the Cr–Cr pairs at 5.02 Å, none at 5.08 Å, none at 5.30 Å and all at 5.53 Å", "energy_meV_per_magnetic_atom": -9.9}, {"order": "parallel spins", "energy_meV_per_magnetic_atom": 0}]}, "structure": {"cell": {"a": 5.882, "b": 5.997, "c": 8.735, "alpha": 71.63, "beta": 79.55, "gamma": 68.26}, "sites": [["Ca", "2i", 0.2174, 0.4334, 0.3319], ["Ca", "2i", 0.2282, 0.9568, 0.1125], ["Ca", "2i", 0.2685, 0.7807, 0.5229], ["Ca", "2i", 0.2708, 0.5116, 0.9304], ["Cr", "2i", 0.282, 0.1516, 0.7461], ["N", "2i", 0.0293, 0.2936, 0.8896], ["N", "2i", 0.0999, 0.1719, 0.5854], ["N", "2i", 0.4796, 0.8369, 0.853], ["N", "2i", 0.4713, 0.3643, 0.6952]], "relaxed_in": "r²SCAN", "starting_structure": "a calculated one from the Materials Project"}, "ground_state": {"method": "r²SCAN", "program": "dft", "energy_above_hull_meV_per_atom": 45}, "notes_on_the_results": {"notes": ["By their coarse meshes of k-points, the list's energies can be several meV off.", "Spins are opposed in all of the Cr–Cr pairs at 5.02 Å and in none at 5.08 Å. The spins form (001) layers 4.2 Å apart, two up and two down.", "This is the lowest state found from 22 collinear starts. The list's distances and energies, per Cr, are from rougher runs with fewer k-points, on the structure relaxed from parallel spins. With the two compared states relaxed and with the full k-points, this state lies 15.9 meV per Cr below parallel spins. The list leaves out further states, from −9.8 up.", "Without a U, the gap in r²SCAN of a compound with moments on an open d shell can be several times too narrow."]}}